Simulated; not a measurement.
{"formula": "CaTa4O11", "space_group": "P6_322", "property": "large polarons", "method": {"name": "r²SCAN, by Fröhlich's model and Feynman's solution of it, from the band masses, the Born charges and the vibrations at Γ", "program": "dft", "known_error": "In our tests on six simple semiconductors and halides, the electrons' coupling lay within 20% of the value that follows from measurements in five (listed by Devreese, arXiv:cond-mat/0004497) and was half of it in CuCl (whose measured phonon we took from memory), and holes, edges of d or f bands and compounds of Pb, Bi or Po weren't tested."}, "notes": ["Spin–orbit coupling is left out. Where an edge is made of the levels of Ta, other than s levels, it can change that carrier's mass severalfold, and the other values change with the mass.", "Masses are in electron masses, at the polar phonons' energy from each band edge, and α is the Fröhlich coupling. The model leaves out short-range forces, which can trap a carrier whatever its α.", "Here k is in the reciprocal vectors of the cell that is given.", "The remaining notes are on the crystal's structure and ground state.", "In a wide-gap oxide of Ti, V, Nb, Ta, Mo or W, the gap in r²SCAN is typically 0 to 15% below the measured edge of absorption, by our tests.", "With spin–orbit coupling a gap in r²SCAN is usually too narrow, so it needn't be nearer the real one than the gap without."], "structure": {"cell": {"a": 6.221, "c": 12.287}, "sites": [["Ca", "2c", "1/3", "2/3", 0.25], ["Ta", "2d", "1/3", "2/3", 0.75], ["Ta", "6g", 0.6415, 0, 0], ["O", "4f", "1/3", "2/3", 0.034], ["O", "6g", 0.2457, 0, 0], ["O", "12i", 0.0545, 0.4343, 0.6557]], "relaxed_in": "r²SCAN", "starting_structure": "a measured one from the Crystallography Open Database"}, "values": {"electron_frohlich_coupling": null, "electron_polaron_binding_meV": null, "electron_polaron_mass_m_e": null, "hole_frohlich_coupling": 4.07, "hole_polaron_binding_meV": 347, "hole_polaron_mass_m_e": null, "mean_longitudinal_polar_phonon_meV": 80}, "ground_state": {"method": "r²SCAN", "program": "dft", "energy_above_hull_meV_per_atom": 0, "magnetic_order": "none"}, "notes_on_the_results": {"notes": ["ε∞ is 4.74 and ε₀ is 37.7, and 1/ε∞ − 1/ε₀, as a mean over directions, is 0.184. The longitudinal polar modes that screen most lie between 41 and 111 meV.", "Electrons, at a point near k = (0.32, 0.32, 0.2): the conductivity mass is 4.4, and α uses ⟨√m⟩² = 5.3. Summed over the polar modes, α is 5.70, and with a mean phonon of 79 meV the length √(ħ/2mω) is 3.0 Å. The polaron is bound by 498 meV, and its mass is 42. With the band's anisotropy, the coupling adds to the polaron's mass, to first order, as α = 7.99 would in a round band. By direction and band, the masses run from about 1.1 to 16 or more, so one mass stands for them only roughly. The polaron's binding and mass are unsure, since so strongly coupled a carrier may well trap itself and hop, which a large polaron's model doesn't describe. The conductivity mass and the polaron's mass are unsure, since they depend on how the band is interpolated and averaged between the calculated directions. None of these numbers for the electrons counts as a value, since in some directions their band turns back short of the energy at which its mass is fitted, so that the fitted masses jump from one direction to the next.", "Holes, at A: the conductivity mass is 3.9, and α uses ⟨√m⟩² = 2.8, over 2 bands. Summed over the polar modes, α is 4.07, and with a mean phonon of 81 meV the length √(ħ/2mω) is 4.1 Å. The polaron is bound by 347 meV, and its mass is 12. With the band's anisotropy, the coupling adds to the polaron's mass, to first order, as α = 4.68 would in a round band. The bands' mixing, which is left out, would make the polaron heavier. By direction and band, the masses run from about 1.6 to 5.8 or more, so one mass stands for them only roughly. So heavy a carrier, with so short a length, may really be a small polaron, which this model doesn't describe. The band is no ellipsoid, and by a rough estimate its warping could change the polaron's mass by over a fifth. So the polaron's mass counts as no value.", "Each band within 0.12 eV of an edge is calculated out to 0.4 Å⁻¹ from it, and interpolated smoothly between the calculated directions. The conductivity mass is from the carriers' mean squared speed in those bands, by Boltzmann's weights. Their kT is set to two fifths of the phonons' energy, so that a parabolic band's current would be carried at that energy.", "For the coupling and the range of masses, a band is taken as a parabola in each direction, which understates α and the polaron's mass where it flattens further out. Where it doesn't reach the phonons' energy, the parabola is fitted where it comes nearest to that, and is rough. In the coupling, a split-off band counts by its Boltzmann factor at 300 K, or is left out if it's over 0.04 eV away and flat in some direction. A polaron's mass is the conductivity mass times the factor that Feynman's whole solution gives for the ellipsoid that best fits its band."]}, "run_times": {"this_property": ["r²SCAN DFPT Γ-point phonons, permittivity and Born charges with their ground state (32 atoms, 32 k-points, 32-point k-mesh for the field's response in a reduced basis): 2.0 min on one H100 GPU.", "r²SCAN single point with band energies, 2 runs (32 atoms, 32 k-points): 45 s (bands at 42 k-points) and 48 s (bands at 197 k-points) on 16 vCPUs (AMD EPYC).", "r²SCAN single point with band energies (32 atoms, 32 k-points, bands at 1 k-point): 16 s on 4 vCPUs (AMD EPYC).", "Together these used 26 vCPU-minutes and 2.0 min of an H100."]}}